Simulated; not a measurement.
{"formula": "LiCl", "space_group": "Fm-3m", "property": "sound speeds, the Debye temperature, and rough estimates of the thermal conductivity", "method": {"name": "Christoffel's equation for sound, starting from the crystal as relaxed in vdW-DF2", "program": "VASP 6.6.1", "run_in": "vdW-DF2", "by_quantity": ["Debye temperature, longitudinal speed of sound, transverse speed of sound: vdW-DF2, from the elastic constants"], "in_general": "The elastic constants, from strained cells in the ground state's own method, give the speeds and the Debye temperature. Cahill's model gives the conductivity of a glass, and Slack's formula a rough one for the crystal, with no scattering calculated and the anharmonicity guessed from Poisson's ratio. In our test on 51 measured crystals, with r²SCAN's elastic constants, Slack's was typically off by a factor of 2.6, either way. The ground state's own program gives the stresses. Our own scripts fit the elastic constants to them, and apply the published formulas."}, "values": {"longitudinal_sound_speed_of_a_polycrystal_in_km/s": 5.42, "shear_sound_speed_of_a_polycrystal_in_km/s": 3.13, "Debye_mean_of_the_sound_speeds_in_km/s": 3.44, "highest_sound_speed_in_any_direction_in_km/s": 5.79, "lowest_sound_speed_in_any_direction_in_km/s": 2.54, "acoustic_impedance_of_a_polycrystal_in_MRayl": 10.9, "Debye_temperature_from_the_elastic_constants_in_K": 394, "least_lattice_thermal_conductivity_at_300_K_by_Cahill's_model_in_W/(m_K)": 0.86, "lattice_thermal_conductivity_at_300_K_by_Slack's_formula_in_W/(m_K)": 10.1}, "structure": {"cell": {"a": 5.199}, "sites": [["Li", "4a", 0, 0, 0], ["Cl", "4b", 0.5, 0.5, 0.5]], "relaxed_in": "vdW-DF2", "starting_structure": "a measured one from the Crystallography Open Database"}, "notes_on_the_results": {"notes": ["Sound, from the elastic constants by VASP's vdW-DF2: in a polycrystal 5.42 km/s lengthwise and 3.13 in shear, from a bulk modulus of 32.6 GPa, a shear modulus of 19.6 GPa and a density of 2.00 g/cm³. Its acoustic impedance is 10.9 MRayl.", "The three waves' speeds in km/s are 4.99, 3.59 and 3.59 along a. Over all directions they range from 2.54 to 5.79.", "Debye temperature: 394 K, from a mean speed of 3.44 km/s, which is over the single crystal's directions and weights the slowest waves most.", "Cahill's model gives 0.86 W/(m K) at 300 K for the conductivity that its lattice would have as a glass, which is roughly the least that it could have.", "Slack's formula gives 10 W/(m K) at 300 K, for 2 atoms in the primitive cell and a Grüneisen parameter of 1.50, which is only guessed from Poisson's ratio, 0.25. No scattering of phonons was calculated."]}, "run_times": {"this_calculation": ["The learned potential PET-OMat, finite-difference Hessian to precondition DFT's relaxation, 2 runs (2 atoms): 1 s each on 4 vCPUs (AMD EPYC).", "VASP, vdW-DF2 relaxation in a fixed cell for the elastic constants, 2 runs (2 atoms, 8×8×8 k-mesh, 1 step): 13 to 24 s each on 16 vCPUs.", "Together these used 10 vCPU-minutes."]}}